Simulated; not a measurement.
{"formula": "CdO", "space_group": "I4/mcm", "property": "effective masses", "method": {"name": "r²SCAN without spin–orbit coupling or phonons, as the bare bands' conductivity masses, averaged over each edge's carriers at 300 K", "program": "The DFT code and BoltzTraP2 26.3.1"}, "notes": ["A carrier's mass is the harmonic mean over directions.", "The distance to the next band is the least at one k-point, among the states within 0.1 eV of the edge.", "Coordinates of k are in the reciprocal axes of the conventional cell.", "The remaining notes are on the crystal's structure and ground state.", "The gap of an oxide of Zn, Cd, In or tetravalent Sn in r²SCAN is often half the real one."], "caution": "Some of these results are doubtful; see the notes after them.", "structure": {"cell": {"a": 7.647, "c": 4.698}, "sites": [["Cd", "8h", 0.1504, 0.6504, 0], ["O", "8h", 0.3531, 0.8531, 0]], "relaxed_in": "r²SCAN", "starting_structure": "a calculated one from the Alexandria database"}, "values": {"electron_mass_mₑ": 0.19, "electron_masses_by_direction_mₑ": {"in the ab plane": 0.18, "along c": 0.21}, "electron_density_of_states_mass_mₑ": 0.18, "effective_density_of_conduction_states_at_300_K_per_cm3": 1.9e+18, "conduction_bottom_at": "Γ", "distance_to_the_next_conduction_band_eV": "over 5", "hole_mass_mₑ": 1.1, "hole_masses_by_direction_mₑ": {"in the ab plane": 3.3, "along c": 0.45}, "hole_density_of_states_mass_mₑ": 2.7, "effective_density_of_valence_states_at_300_K_per_cm3": 1.1e+20, "valence_top_at": "near k = (0, 0, 0.53)", "distance_to_the_next_valence_band_eV": 0.2}, "measured": ["Measured on CdO (Fm-3m): electron mass 0.14 m_e.", "Measured on CdO (Fm-3m): electron mass 0.2 m_e (300 K).", "Measured on CdO (Fm-3m): electron mass 0.3 m_e."], "ground_state": {"method": "r²SCAN", "program": "dft", "energy_above_hull_meV_per_atom": 110, "magnetic_order": "none"}, "notes_on_the_results": {"notes": ["Electrons, whose edge lies at Γ: 0.18 mₑ in the ab plane and 0.21 along c, with a harmonic mean of 0.19. Their density-of-states mass, with all bands and valleys, is 0.18 mₑ. At the edge's own wavevector, the next band lies 6.05 eV higher. Among the states within 0.1 eV of the edge, that vertical distance falls to about 5.78 eV.", "The gap of these bands, 0.10 eV, is well under HSE06's with spin–orbit coupling, 1.00, so a light band's mass is probably too light.", "The remaining notes are on the crystal's structure and ground state.", "The crystal lies 110 meV per atom above another structure of this formula, a measured one (COD 9006671) in space group Fm-3m."], "on_the_method": {"known_error": "These bands' gap is far from HSE06's, which our tests don't cover, and a light band's mass can then be off by a factor of two or more."}}, "run_times": {"this_property": ["r²SCAN single point with band energies, 2 runs (8 atoms, 160 k-points): 8 s (bands at 46 k-points) and 15 s (bands at 147 k-points) on 4 vCPUs (AMD EPYC).", "r²SCAN single point with band energies, 4 runs (8 atoms, 160 k-points): from 9 s (bands at 246 k-points) to 14 s (bands at 320 k-points) on 16 vCPUs (AMD EPYC), summing to 44 s.", "BoltzTraP2, band interpolation and Boltzmann transport (8 atoms, 4 bands, 608 irreducible k-points): 16 s on 4 vCPUs (Intel Xeon).", "Together these used 14 vCPU-minutes."]}}